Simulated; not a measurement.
{"series": "Loss of F from GaFₙ as a radical, in the gas", "what_changes": "the number of ligands, n", "about": "These values are gathered from the members' own records, and the series may have further members that aren't given here. A pair of members is compared in the methods that have both. The methods disagree on it if two put it in opposite orders, each by more than any stated margin, and it's otherwise too close to tell if one is within that margin. Signs are counted likewise. A percentage is null where the mean size is within the margin. Agreement between methods doesn't show that they're right.", "quantities": [{"quantity": "the reaction's enthalpy at 298 K, in kJ/mol", "methods_and_checks": ["Single points, in Gaussian bases, on PBE0-D3(BJ) structures, with shared vibrational and spin–orbit terms. CCSD(T) is in a triple-zeta basis, with MP2's correction to quadruple zeta. A member may never have been made. The check that follows covers only the members that are marked as within it. On 36 measured main-group bond enthalpies (nearly all to H, halogens or alkyls, and none of them to Ga or In), ωB97M-V is off by a mean of 10 kJ/mol (3.1%), and passes the marks that were set beforehand."], "members": [{"member": "GaF3", "ωB97M-V": 494.5, "PBE0-D3(BJ)": 483.6, "r²SCAN-D4": 491.0, "ωB97M(2)": 497.8, "CCSD(T)": 506.8}, {"member": "GaF2", "ωB97M-V": 275.3, "PBE0-D3(BJ)": 282.4, "r²SCAN-D4": 302.6, "ωB97M(2)": 280.2, "CCSD(T)": 270.5}, {"member": "GaF", "ωB97M-V": 578.2, "PBE0-D3(BJ)": 565.5, "r²SCAN-D4": 581.1, "ωB97M(2)": 581.3, "CCSD(T)": 575.9}], "agreement": {"margin": 4.0, "all methods": {"on_each_member's_sign": {"agree": 3, "disagree": 0}, "on_each_pair's_order": {"agree": 3, "disagree": 0}}, "PBE0-D3(BJ) against ωB97M-V": {"on_each_member's_sign": {"agree": 3, "disagree": 0}, "on_each_pair's_order": {"agree": 3, "disagree": 0}, "mean_difference": -5.5, "mean_absolute_difference_as_percent_of_the_mean_size": 2.3, "mean_absolute_difference_in_changes_between_members_as_percent_of_their_mean_size": 6.5}, "r²SCAN-D4 against ωB97M-V": {"on_each_member's_sign": {"agree": 3, "disagree": 0}, "on_each_pair's_order": {"agree": 3, "disagree": 0}, "mean_difference": 8.9, "mean_absolute_difference_as_percent_of_the_mean_size": 2.5, "mean_absolute_difference_in_changes_between_members_as_percent_of_their_mean_size": 10.2}, "ωB97M(2) against ωB97M-V": {"on_each_member's_sign": {"agree": 3, "disagree": 0}, "on_each_pair's_order": {"agree": 3, "disagree": 0}, "mean_difference": 3.77, "mean_absolute_difference_as_percent_of_the_mean_size": 0.8, "mean_absolute_difference_in_changes_between_members_as_percent_of_their_mean_size": 0.6}, "CCSD(T) against ωB97M-V": {"on_each_member's_sign": {"agree": 3, "disagree": 0}, "on_each_pair's_order": {"agree": 3, "disagree": 0}, "mean_difference": 1.73, "mean_absolute_difference_as_percent_of_the_mean_size": 1.4, "mean_absolute_difference_in_changes_between_members_as_percent_of_their_mean_size": 5.6}}}, {"quantity": "the length of the bond that breaks, in Å", "methods_and_checks": ["Relaxed in PBE0-D3(BJ), in the DFT code. On 33 measured gas-phase bond lengths, PBE0-D3(BJ) is off by a mean of 0.009 Å (0.5%), and passes the marks that were set beforehand."], "members": [{"member": "GaF3", "PBE0-D3(BJ)": 1.715}, {"member": "GaF2", "PBE0-D3(BJ)": 1.749}, {"member": "GaF", "PBE0-D3(BJ)": 1.783}]}]}